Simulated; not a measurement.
{"formula": "Sr2CuAg3", "space_group": "Fmmm", "property": "optical response and colour of a metal", "method": {"name": "r²SCAN", "program": "dft", "known_error": "In our tests on 21 metals, its reflectance near 633 nm missed the measured one by 4 percentage points in the median, but by 19 to 28 in copper, TiN and AuAl₂, and in an earlier test by 38 in VN."}, "notes": ["The spectrum is that of independent particles, without local fields or spin–orbit coupling. The free electrons' damping isn't calculated, but taken as 0.1 eV. The transitions between bands are smeared by 0.1 eV, and their lifetimes, which would smooth peaks and dips, are left out.", "A reflectance is a flat surface's at normal incidence, and the colour is that of its mirror reflection in daylight. They and ε are means over polarisations. The film is free-standing and has that mean ε, and the sunlight is AM1.5G. The sphere is far smaller than the wavelength, and a value for a range is a mean over photon energy.", "r²SCAN puts the filled d bands of Ag too high, so any transitions from them begin too low, in a true metal by some tenths of an eV.", "The lowest plasmon is taken as the first energy at which ε₁ rises through zero with an ε₂ under 2, or under 5 if that zero is sharp. The strongest peak of energy loss can lie far higher."], "structure": {"cell": {"a": 8.251, "b": 9.272, "c": 16.038}, "sites": [["Sr", "8f", 0.25, 0.25, 0.25], ["Sr", "8g", 0.2492, 0, 0], ["Cu", "8i", 0, 0, 0.3336], ["Ag", "8i", 0, 0, 0.1721], ["Ag", "16m", 0, 0.2419, 0.4139]], "relaxed_in": "r²SCAN", "starting_structure": "a calculated one from the Alexandria database"}, "values": {"unscreened_plasma_energy_of_free_electrons_eV": 4.91, "least_unscreened_plasma_energy_over_polarisations_eV": 4.18, "polarisation_of_plasmon_and_onset": "along c", "lowest_plasmon_eV": 7.18, "interband_onset_eV": null, "reflectance_percent": {"450 nm": 58, "550 nm": 64, "633 nm": 59, "650 nm": 59}, "permittivity_at_633_nm": {"ε1": -7.3, "ε2": 13}, "interband_ε2": {"0.5 eV": 42, "0.75 eV": 16, "1 eV": 7.4, "1.25 eV": 13, "1.5 eV": 17, "2 eV": 12, "3 eV": 4.8, "5 eV": 2.6}, "plasmonic_quality_−ε1/ε2_at_633_nm": 0.57, "colour_CIELAB": {"L*": 83, "a*": -4, "b*": 5, "C*": 6}, "sunlight_absorbed_by_an_opaque_piece_percent": 36, "daylight_through_a_10_nm_film_percent": 38, "width_of_hyperbolic_range_eV": 0.0, "absorption_of_a_small_sphere_in_water_um2_per_um3": {"400 to 700 nm": 30, "700 to 1350 nm": 9.3}, "mean_interband_ε2_from_800_to_2500_nm": 17}, "ground_state": {"method": "r²SCAN", "program": "dft", "energy_above_hull_meV_per_atom": 39, "magnetic_order": "none"}, "notes_on_the_results": {"notes": ["The free electrons' plasma energy is 4.91 eV (4.2 along a, 5.2 along b and 5.3 along c). The plasmon is given for light polarised along c, where the crystal conducts best. That polarisation's ε₁ first rises through zero at 1.23 eV, but with an ε₂ of 17 that is too damped to count as a plasmon. The lowest zero that is sharp, or has little loss, is the plasmon at 7.18 eV. By axis, the lowest plasmons are: none under 8 eV (a zero at 1.51 eV is too damped) along a, 7.22 eV (a zero at 1.25 eV is too damped) along b and 7.18 eV (a zero at 1.23 eV is too damped) along c.", "Up to 8 eV, the mean ε₂ of the transitions between bands has local peaks of 19 at 1.4 eV and 3.0 at 5.4 eV. For light polarised along c, the ε₂ of the transitions between bands is already over 1 at 0.3 eV, the lowest energy that is looked at, so no onset is given. A clear window, in which it stays under 1 just above the plasmon, is looked for only where the plasmon lies under 5 eV.", "At 633 nm, by axis, ε is 3.8 + 10i along a, −13 + 14i along b and −13 + 14i along c. Depending on the polarisation, it reflects 38% along a, 70% along b and 70% along c, a contrast of 33 points by the unrounded values.", "Between 0.5 and 5 eV, a small sphere of it in water absorbs with its most prominent peak at 3.97 eV, where its cross-section for each volume is 121 μm² per μm³ and ε is −2.4 + 2.4i for the polarisation that absorbs most. The sphere's plasmon needs ε₁ near −3.5 and a small ε₂.", "From 5.25 eV to 6.88 eV, ε₁ is negative for one polarisation and positive for another, and that is the widest of several such stretches. But to count as hyperbolic it has to be larger in size than ε₂ in both, and no such range is 0.05 eV wide. Within that stretch it comes nearest at 5.61 eV, where ε is 0.49 + 3.2i along a, −0.45 + 2.8i along b and −0.44 + 2.8i along c."]}, "run_times": {"this_property": ["r²SCAN single point with independent-particle optics (12 atoms, 192 k-points, 48-point k-mesh for the optics, 203 bands, k·p interpolation between the k-points): 4.0 min on 4 vCPUs (Intel Xeon)."]}}